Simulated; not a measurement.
{"formula": "Sc3SiN", "space_group": "Pm-3m", "property": "relaxed structure and formation energy", "method": {"name": "r²SCAN", "program": "dft", "known_error": "On compounds other than oxides and halides in our tests, it missed measured formation enthalpies by 0.06 eV per atom and volumes by 1.6% on average. Its competing phases and elements may have used any of our builds. Put on one zero, their energies agreed within 0.13 meV per atom in nine of ten, but about one magnetic run in fifty ended in another state."}, "notes": ["A learned potential took the relaxation's first steps, and DFT finished it. No distortion of lower symmetry was looked for, except any that an order of spins or orbitals brings, so the crystal may be unstable against one.", "The hull is built from a list of measured and predicted phases of these elements, in the same method. Most of those were relaxed by a learned potential and then loosely by DFT, which in a few left the potential's cell as it was.", "In our tests the cohesive energies of 22 transition metals missed by 0.4 eV per atom on average, and a compound carries its elements' errors in proportion.", "The states at the Fermi level are averaged over about 0.1 eV.", "The formation energy is relative to hcp Sc (ferromagnetic in r²SCAN, unlike the real metal; the moments lower that metal by about 40 meV per Sc atom), diamond Si and N₂ molecules.", "Our list of phases has no other structure of this formula, so none was compared."], "structure": {"cell": {"a": 4.331}, "sites": [["Sc", "3c", 0, 0.5, 0.5], ["Si", "1a", 0, 0, 0], ["N", "1b", 0.5, 0.5, 0.5]], "relaxed_in": "r²SCAN", "before_relaxation": {"source": "a calculated one from the Alexandria database", "space_group": "Pm-3m", "cell": {"a": 4.346}, "sites": [["Sc", "3c", 0, 0.5, 0.5], ["Si", "1a", 0, 0, 0], ["N", "1b", 0.5, 0.5, 0.5]]}}, "values": {"formation_energy_eV_per_atom": -1.231, "energy_above_hull_meV_per_atom": 81, "cohesive_energy_eV_per_atom": 5.54, "band_gap_eV": 0.0, "states_at_fermi_level_per_eV_per_atom": 0.54, "unenhanced_sommerfeld_coefficient_mJ_per_K2_per_mol_of_atoms": 1.27, "density_g_per_cm3": 3.62, "volume_Å3_per_atom": 16.25, "magnetic_order": "none", "dimensions_of_bonding": 3, "is_polar": false, "nearest_neighbours_Å": {"Sc–N": 2.17, "Sc–Si": 3.06}, "neighbours": {"Sc": "2 N at 2.17 Å (180° apart), 8 Sc at 3.06 Å and 4 Si at 3.06 Å", "Si": "12 Sc at 3.06 Å [cuboctahedron]", "N": "6 Sc at 2.17 Å [NSc₆ octahedron]"}, "lowest_mixture_of_other_formulas": [{"formula": "Sc5Si3", "space_group": "P6_3/mcm", "share_of_atoms": 0.533, "formation_energy_eV_per_atom": -0.81, "structure_is_from": "the Materials Project"}, {"formula": "Sc6N5", "space_group": "C2/m", "share_of_atoms": 0.44, "formation_energy_eV_per_atom": -2.002, "structure_is_from": "Alexandria"}, {"formula": "Sc", "share_of_atoms": 0.027}], "energy_above_that_mixture_meV_per_atom": 81}, "notes_on_the_results": {"notes": ["No lower state came from starting with parallel or opposed spins."]}, "run_times": {"relaxation_and_ground_state": ["The learned potential PET-MAD, first guess at the structure, which DFT may not use (5 atoms): 9 s on 4 vCPUs (AMD EPYC).", "r²SCAN single point, 11 runs: from 4 s (5 atoms, 432 k-points, light settings) to 12 s (10 atoms, 216 k-points, spin-polarised, light settings) on 4 vCPUs (AMD EPYC), summing to 84 s.", "r²SCAN relaxation (5 atoms, 500 k-points, 5 steps): 9 s on 4 vCPUs (AMD EPYC).", "r²SCAN single point with band energies (5 atoms, 9×9×9 k-mesh, bands at 118 k-points): 7 s on 4 vCPUs (AMD EPYC).", "Together these used 7.3 vCPU-minutes."]}}